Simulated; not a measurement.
{"series": "Responses to fields and strains: GaN with n Y on cation sites, in a cell of 48 formula units, as a film at +1% strain", "what_changes": "the number n", "about": "These values are gathered from the members' own records, and the series may have further members that aren't given here. A pair of members is compared in the methods that have both. The methods disagree on it if two put it in opposite orders, each by more than any stated margin, and it's otherwise too close to tell if one is within that margin. Signs are counted likewise. A percentage is null where the mean size is within the margin. Agreement between methods doesn't show that they're right.", "quantities": [{"quantity": "the wurtzite phase's static permittivity along c", "methods_and_checks": ["DFT, for one domain at 0 K, from structures that the learned potential PET-MAD proposed. Each functional has its own relaxations. Against measurements, the static permittivity of stress-free cells in r²SCAN+rVV10 had errors of +0 to +1% (2 values) in GaN."], "members": [{"member": "n = 0 (Ga48N48)", "r²SCAN+rVV10": 10.66, "r²SCAN": 10.74, "PBEsol": 11.33, "LDA": 10.83}, {"member": "n = 4 (Ga44Y4N48)", "r²SCAN+rVV10": 11.82, "r²SCAN": 11.9, "PBEsol": 12.56, "LDA": 12.06}, {"member": "n = 8 (Ga40Y8N48)", "r²SCAN+rVV10": 12.94, "r²SCAN": 13.04, "PBEsol": 13.74, "LDA": 13.26}, {"member": "n = 16 (Ga32Y16N48)", "r²SCAN+rVV10": 15.82, "r²SCAN": 16.0, "PBEsol": 16.78, "LDA": 16.19}], "agreement": {"margin": 0.05, "all methods": {"on_each_member's_sign": {"agree": 4, "disagree": 0}, "on_each_pair's_order": {"agree": 6, "disagree": 0}}, "r²SCAN against r²SCAN+rVV10": {"on_each_member's_sign": {"agree": 4, "disagree": 0}, "on_each_pair's_order": {"agree": 6, "disagree": 0}, "mean_difference": 0.11, "mean_absolute_difference_as_percent_of_the_mean_size": 0.9, "mean_absolute_difference_in_changes_between_members_as_percent_of_their_mean_size": 1.9}, "PBEsol against r²SCAN+rVV10": {"on_each_member's_sign": {"agree": 4, "disagree": 0}, "on_each_pair's_order": {"agree": 6, "disagree": 0}, "mean_difference": 0.793, "mean_absolute_difference_as_percent_of_the_mean_size": 6.2, "mean_absolute_difference_in_changes_between_members_as_percent_of_their_mean_size": 5.6}, "LDA against r²SCAN+rVV10": {"on_each_member's_sign": {"agree": 4, "disagree": 0}, "on_each_pair's_order": {"agree": 6, "disagree": 0}, "mean_difference": 0.275, "mean_absolute_difference_as_percent_of_the_mean_size": 2.1, "mean_absolute_difference_in_changes_between_members_as_percent_of_their_mean_size": 4.1}}}, {"quantity": "the wurtzite phase's e33, in C/m²", "methods_and_checks": ["DFT, for one domain at 0 K, from structures that the learned potential PET-MAD proposed. Each functional has its own relaxations. This quantity wasn't checked against measurements in GaN."], "members": [{"member": "n = 0 (Ga48N48)", "r²SCAN+rVV10": 0.9, "r²SCAN": 0.84, "PBEsol": 0.86, "LDA": 0.92}, {"member": "n = 4 (Ga44Y4N48)", "r²SCAN+rVV10": 1.28, "r²SCAN": 1.21, "PBEsol": 1.26, "LDA": 1.34}, {"member": "n = 8 (Ga40Y8N48)", "r²SCAN+rVV10": 1.56, "r²SCAN": 1.5, "PBEsol": 1.57, "LDA": 1.65}, {"member": "n = 16 (Ga32Y16N48)", "r²SCAN+rVV10": 2.04, "r²SCAN": 1.98, "PBEsol": 2.11, "LDA": 2.17}], "agreement": {"margin": 0.015, "all methods": {"on_each_member's_sign": {"agree": 4, "disagree": 0}, "on_each_pair's_order": {"agree": 6, "disagree": 0}}, "r²SCAN against r²SCAN+rVV10": {"on_each_member's_sign": {"agree": 4, "disagree": 0}, "on_each_pair's_order": {"agree": 6, "disagree": 0}, "mean_difference": -0.0625, "mean_absolute_difference_as_percent_of_the_mean_size": 4.3, "mean_absolute_difference_in_changes_between_members_as_percent_of_their_mean_size": 0.8}, "PBEsol against r²SCAN+rVV10": {"on_each_member's_sign": {"agree": 4, "disagree": 0}, "on_each_pair's_order": {"agree": 6, "disagree": 0}, "mean_difference": 0.005, "mean_absolute_difference_as_percent_of_the_mean_size": 2.4, "mean_absolute_difference_in_changes_between_members_as_percent_of_their_mean_size": 9.7}, "LDA against r²SCAN+rVV10": {"on_each_member's_sign": {"agree": 4, "disagree": 0}, "on_each_pair's_order": {"agree": 6, "disagree": 0}, "mean_difference": 0.075, "mean_absolute_difference_as_percent_of_the_mean_size": 5.2, "mean_absolute_difference_in_changes_between_members_as_percent_of_their_mean_size": 9.7}}}, {"quantity": "the wurtzite phase's d33 with its plane clamped, in pm/V", "methods_and_checks": ["DFT, for one domain at 0 K, from structures that the learned potential PET-MAD proposed. Each functional has its own relaxations. This quantity wasn't checked against measurements in GaN."], "members": [{"member": "n = 0 (Ga48N48)", "r²SCAN+rVV10": 2.36, "r²SCAN": 2.22, "PBEsol": 2.37, "LDA": 2.37}, {"member": "n = 4 (Ga44Y4N48)", "r²SCAN+rVV10": 4.03, "r²SCAN": 3.87, "PBEsol": 4.24, "LDA": 4.21}, {"member": "n = 8 (Ga40Y8N48)", "r²SCAN+rVV10": 5.82, "r²SCAN": 5.61, "PBEsol": 6.24, "LDA": 6.17}, {"member": "n = 16 (Ga32Y16N48)", "r²SCAN+rVV10": 9.82, "r²SCAN": 9.65, "PBEsol": 10.9, "LDA": 10.51}], "agreement": {"margin": 0.05, "all methods": {"on_each_member's_sign": {"agree": 4, "disagree": 0}, "on_each_pair's_order": {"agree": 6, "disagree": 0}}, "r²SCAN against r²SCAN+rVV10": {"on_each_member's_sign": {"agree": 4, "disagree": 0}, "on_each_pair's_order": {"agree": 6, "disagree": 0}, "mean_difference": -0.17, "mean_absolute_difference_as_percent_of_the_mean_size": 3.1, "mean_absolute_difference_in_changes_between_members_as_percent_of_their_mean_size": 0.9}, "PBEsol against r²SCAN+rVV10": {"on_each_member's_sign": {"agree": 4, "disagree": 0}, "on_each_pair's_order": {"agree": 6, "disagree": 0}, "mean_difference": 0.43, "mean_absolute_difference_as_percent_of_the_mean_size": 7.8, "mean_absolute_difference_in_changes_between_members_as_percent_of_their_mean_size": 14.1}, "LDA against r²SCAN+rVV10": {"on_each_member's_sign": {"agree": 4, "disagree": 0}, "on_each_pair's_order": {"agree": 6, "disagree": 0}, "mean_difference": 0.307, "mean_absolute_difference_as_percent_of_the_mean_size": 5.6, "mean_absolute_difference_in_changes_between_members_as_percent_of_their_mean_size": 9.1}}}, {"quantity": "the wurtzite phase's thickness coupling kt², in %", "methods_and_checks": ["DFT, for one domain at 0 K, from structures that the learned potential PET-MAD proposed. Each functional has its own relaxations. This quantity wasn't checked against measurements in GaN."], "members": [{"member": "n = 0 (Ga48N48)", "r²SCAN+rVV10": 2.2, "r²SCAN": 1.9, "PBEsol": 2.0, "LDA": 2.2}, {"member": "n = 4 (Ga44Y4N48)", "r²SCAN+rVV10": 4.7, "r²SCAN": 4.3, "PBEsol": 4.6, "LDA": 5.0}, {"member": "n = 8 (Ga40Y8N48)", "r²SCAN+rVV10": 7.4, "r²SCAN": 6.8, "PBEsol": 7.5, "LDA": 8.0}, {"member": "n = 16 (Ga32Y16N48)", "r²SCAN+rVV10": 12.5, "r²SCAN": 11.9, "PBEsol": 13.4, "LDA": 13.7}], "agreement": {"margin": 0.15, "all methods": {"on_each_member's_sign": {"agree": 4, "disagree": 0}, "on_each_pair's_order": {"agree": 6, "disagree": 0}}, "r²SCAN against r²SCAN+rVV10": {"on_each_member's_sign": {"agree": 4, "disagree": 0}, "on_each_pair's_order": {"agree": 6, "disagree": 0}, "mean_difference": -0.475, "mean_absolute_difference_as_percent_of_the_mean_size": 7.1, "mean_absolute_difference_in_changes_between_members_as_percent_of_their_mean_size": 3.3}, "PBEsol against r²SCAN+rVV10": {"on_each_member's_sign": {"agree": 4, "disagree": 0}, "on_each_pair's_order": {"agree": 6, "disagree": 0}, "mean_difference": 0.175, "mean_absolute_difference_as_percent_of_the_mean_size": 4.9, "mean_absolute_difference_in_changes_between_members_as_percent_of_their_mean_size": 10.4}, "LDA against r²SCAN+rVV10": {"on_each_member's_sign": {"agree": 4, "disagree": 0}, "on_each_pair's_order": {"agree": 6, "disagree": 0}, "mean_difference": 0.525, "mean_absolute_difference_as_percent_of_the_mean_size": 7.8, "mean_absolute_difference_in_changes_between_members_as_percent_of_their_mean_size": 11.6}}}, {"quantity": "the wurtzite phase's C33, in GPa", "methods_and_checks": ["DFT, for one domain at 0 K, from structures that the learned potential PET-MAD proposed. Each functional has its own relaxations. Against measurements, the stiffness of stress-free cells in r²SCAN+rVV10 had errors of −2 to +5% (5 values) in GaN."], "members": [{"member": "n = 0 (Ga48N48)", "r²SCAN+rVV10": 383.0, "r²SCAN": 379.0, "PBEsol": 362.0, "LDA": 387.0}, {"member": "n = 4 (Ga44Y4N48)", "r²SCAN+rVV10": 317.0, "r²SCAN": 314.0, "PBEsol": 298.0, "LDA": 318.0}, {"member": "n = 8 (Ga40Y8N48)", "r²SCAN+rVV10": 269.0, "r²SCAN": 267.0, "PBEsol": 252.0, "LDA": 268.0}, {"member": "n = 16 (Ga32Y16N48)", "r²SCAN+rVV10": 208.0, "r²SCAN": 206.0, "PBEsol": 193.0, "LDA": 206.0}], "agreement": {"margin": 1.5, "all methods": {"on_each_member's_sign": {"agree": 4, "disagree": 0}, "on_each_pair's_order": {"agree": 6, "disagree": 0}}, "r²SCAN against r²SCAN+rVV10": {"on_each_member's_sign": {"agree": 4, "disagree": 0}, "on_each_pair's_order": {"agree": 6, "disagree": 0}, "mean_difference": -2.75, "mean_absolute_difference_as_percent_of_the_mean_size": 0.9, "mean_absolute_difference_in_changes_between_members_as_percent_of_their_mean_size": 1.2}, "PBEsol against r²SCAN+rVV10": {"on_each_member's_sign": {"agree": 4, "disagree": 0}, "on_each_pair's_order": {"agree": 6, "disagree": 0}, "mean_difference": -18.0, "mean_absolute_difference_as_percent_of_the_mean_size": 6.1, "mean_absolute_difference_in_changes_between_members_as_percent_of_their_mean_size": 3.5}, "LDA against r²SCAN+rVV10": {"on_each_member's_sign": {"agree": 4, "disagree": 0}, "on_each_pair's_order": {"agree": 6, "disagree": 0}, "mean_difference": 0.5, "mean_absolute_difference_as_percent_of_the_mean_size": 0.7, "mean_absolute_difference_in_changes_between_members_as_percent_of_their_mean_size": 3.5}}}]}